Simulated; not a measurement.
{"formula": "Cu8AuSe6", "space_group": "R-3", "property": "optical response and colour of a metal", "method": {"name": "r²SCAN", "program": "dft", "known_error": "In our tests on 21 metals, its reflectance near 633 nm missed the measured one by 4 percentage points in the median, but by 19 to 28 in copper, TiN and AuAl₂, and in an earlier test by 38 in VN."}, "notes": ["The spectrum is that of independent particles, without local fields or spin–orbit coupling. The free electrons' damping isn't calculated, but taken as 0.1 eV. The transitions between bands are smeared by 0.1 eV, and their lifetimes, which would smooth peaks and dips, are left out.", "A reflectance is a flat surface's at normal incidence, and the colour is that of its mirror reflection in daylight. They and ε are means over polarisations. The film is free-standing and has that mean ε, and the sunlight is AM1.5G. The sphere is far smaller than the wavelength, and a value for a range is a mean over photon energy.", "r²SCAN puts the filled d bands of Cu too high, so any transitions from them begin too low, in a true metal by some tenths of an eV.", "The lowest plasmon is taken as the first energy at which ε₁ rises through zero with an ε₂ under 2, or under 5 if that zero is sharp. The strongest peak of energy loss can lie far higher. Over 8 eV ε₁ often grazes zero, so the plasmon can be many eV wide, and another zero could have counted. Its energy hasn't been tested against measurement."], "structure": {"cell": {"a": 6.736, "c": 20.813}, "sites": [["Cu", "6c", 0, 0, 0.4352], ["Cu", "18f", 0.024, 0.2673, 0.142], ["Au", "3a", 0, 0, 0], ["Se", "18f", 0.0057, 0.6557, 0.409]], "relaxed_in": "r²SCAN", "starting_structure": "a calculated one from the Alexandria database"}, "values": {"unscreened_plasma_energy_of_free_electrons_eV": 2.4, "least_unscreened_plasma_energy_over_polarisations_eV": 1.6, "polarisation_of_plasmon_and_onset": "across c", "lowest_plasmon_eV": 16.73, "interband_onset_eV": null, "reflectance_percent": {"450 nm": 38, "550 nm": 32, "633 nm": 33, "650 nm": 33}, "permittivity_at_633_nm": {"ε1": 7.5, "ε2": 8.3}, "interband_ε2": {"0.5 eV": 32, "0.75 eV": 13, "1 eV": 7.0, "1.25 eV": 7.5, "1.5 eV": 6.1, "2 eV": 8.1, "3 eV": 9.9, "5 eV": 7.4}, "colour_CIELAB": {"L*": 64, "a*": 1, "b*": -6, "C*": 6}, "sunlight_absorbed_by_an_opaque_piece_percent": 63, "daylight_through_a_10_nm_film_percent": 45, "width_of_hyperbolic_range_eV": 0.0, "absorption_of_a_small_sphere_in_water_um2_per_um3": {"400 to 700 nm": 13, "700 to 1350 nm": 9.5}, "mean_interband_ε2_from_800_to_2500_nm": 11}, "ground_state": {"method": "r²SCAN", "program": "dft", "energy_above_hull_meV_per_atom": 86, "magnetic_order": "none"}, "notes_on_the_results": {"notes": ["The free electrons' plasma energy is 2.40 eV (2.7 across c and 1.6 along c). The plasmon is given for light polarised across c, where the crystal conducts best. That polarisation's ε₁ first rises through zero at 1.10 eV, but with an ε₂ of 5.9 that is too damped to count as a plasmon. The lowest zero that is sharp, or has little loss, is the plasmon at 16.73 eV.", "Up to 8 eV, the mean ε₂ of the transitions between bands has a local peak of 11 at 2.6 eV. For light polarised across c, the ε₂ of the transitions between bands is already over 1 at 0.3 eV, the lowest energy that is looked at, so no onset is given. A clear window, in which it stays under 1 just above the plasmon, is looked for only where the plasmon lies under 5 eV.", "Between 0.5 and 5 eV, a small sphere of it in water absorbs with its most prominent peak at 1.04 eV, where its cross-section for each volume is 13 μm² per μm³ and ε is −1.8 + 6.4i for the polarisation that absorbs most. By 5 eV that cross-section has risen further, to 48. The sphere's plasmon needs ε₁ near −3.5 and a small ε₂.", "From 7.31 eV to 7.69 eV, ε₁ is negative for one polarisation and positive for another, and that is the widest of several such stretches. But to count as hyperbolic it has to be larger in size than ε₂ in both, and no such range is 0.05 eV wide. Within that stretch it comes nearest at 7.40 eV, where ε is 0.61 + 6.5i across c and −0.15 + 6.0i along c."]}, "run_times": {"this_property": ["r²SCAN single point with independent-particle optics (15 atoms, 245 k-points, 214 bands, k·p interpolation between the k-points): 98 s on 16 vCPUs (Intel Xeon)."]}}